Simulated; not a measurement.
{"formula": "Hf5Co4", "space_group": "C2/m", "property": "orbital make-up of the electronic states", "method": {"name": "r²SCAN, with Löwdin's projections of the states", "program": "our DFT code", "known_error": "In our tests on 61 crystals, our DFT code and VASP agreed within 0.05 eV on a centre and 1 point on a share nine times in ten, but another choice of orbitals often changes a share by 10 to 60% of itself, and typically moves a centre by 0.1 eV, or by 0.3 for an early metal's d and 0.7 for a metal's p."}, "notes": ["Our DFT code projects the states on free atoms' orbitals, made orthogonal by Löwdin's method, and our own script averages over energy, so counts and shares are approximate.", "A shell's centre is the mean energy of the middle 80% of its filled states, over all its element's atoms, and its marks are the means around their 10% and 90% points. Its count includes its share of the bonds, so a formally empty shell has one too.", "Energies are from the Fermi level, and states are counted down to −12 eV, or −17 for Hf 5d. A shell may have gaps between its marks, so its centre is a mean and needn't be a level. Weight in a distant band can pull a mark far out, and the centre too.", "Densities of states are of both spins, and are converged to about 5%, except beside narrow peaks and in dips. Those at the Fermi level are averaged over about 0.1 eV, so beside a steep edge they take in its tail.", "The rest of the states lies in shells that aren't named, such as most elements' outer s, or in no orbital, as between the atoms. Most metals' empty p shells aren't projected on, so their neighbours' counts and shares take in part of that weight.", "These states are calculated without spin–orbit coupling, which would split Hf 5d.", "The remaining notes are on the crystal's structure and ground state.", "r²SCAN puts the magnetic metals Cr, Fe and Co too low in energy beside many of their compounds, so one that has been made can seem unstable, most of all where that element is among its competing phases."], "values": {"filled_shells": {"Hf 5d": {"electrons_per_atom": 3.1, "centre_eV": -2.3, "lower_mark_eV": -4.2, "upper_mark_eV": -0.4}, "Co 3d": {"electrons_per_atom": 7.9, "centre_eV": -1.99, "lower_mark_eV": -3.2, "upper_mark_eV": -0.8}}, "states_at_the_fermi_level_per_eV_per_atom": 0.76, "mean_states_per_eV_per_atom_in_ranges_from_the_fermi_level": {"−1.5 to 0 eV": 1.23, "−0.3 to 0 eV": 0.84, "0 to 0.3 eV": 0.84, "0 to 1.5 eV": 0.93}, "shares_at_the_fermi_level_percent": {"Hf 5d": 50, "Co 3d": 37, "the rest": 13}, "states_at_the_fermi_level_per_eV_per_atom_of_its_element": {"Hf 5d": 0.68, "Co 3d": 0.64}}, "structure": {"cell": {"a": 9.278, "b": 4.095, "c": 8.416, "beta": 111.58}, "sites": [["Hf", "2a", 0, 0, 0], ["Hf", "4i", 0.1126, 0, 0.4004], ["Hf", "4i", 0.2445, 0, 0.8207], ["Co", "4i", 0.3811, 0, 0.3822], ["Co", "4i", 0.4494, 0, 0.1457]], "relaxed_in": "r²SCAN", "starting_structure": "a calculated one from the Alexandria database"}, "ground_state": {"method": "r²SCAN", "program": "our DFT code", "energy_above_hull_meV_per_atom": 176, "magnetic_order": "none"}, "notes_on_the_results": {"notes": ["Within 1.5 eV of the Fermi level the density of states, per eV and atom and averaged over about 0.1 eV, is highest (2.03) at the lower end of that range. Within 1.5 eV of the Fermi level it is lowest (0.76) at the Fermi level."]}, "run_times": {"this_property": ["Our DFT code, r²SCAN single point with density of states (9 atoms, 10×10×10 k-mesh, 18×18×18 k-mesh for the density of states): 2.1 min on 16 vCPUs (AMD EPYC)."]}}